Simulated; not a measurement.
{"formula": "NdAlH6", "space_group": "R-3m", "property": "elastic stiffness", "method": {"name": "r²SCAN, from the stresses under strains of about 1% with the atoms relaxed, at 0 K", "program": "our DFT code", "known_error": "In our tests of r²SCAN on semiconductors and insulators without moments, the bulk modulus was typically 6% from the measured one (167 crystals), and the shear modulus 4%, mostly too high (57)."}, "notes": ["The constants are the independent ones, in Voigt's notation, with x along a and y in the plane of a and b.", "The first three moduli are a polycrystal's, as Hill's means of Reuss's and Voigt's bounds, and they give the sound speeds and the Debye temperature. The hydrostatic bulk modulus is a single crystal's, in the limit of zero pressure. The minimum conductivity is Cahill's estimate of what vibrations alone would carry in the same solid fully disordered, at high temperature, and isn't the crystal's.", "An elastically stable crystal can still have unstable vibrations.", "With 4f held in the core, any softening from those electrons' order or their response to a strain is left out. In our tests on 19 such crystals of trivalent lanthanides, eight of them elements, the bulk modulus was typically 4% from the measured one.", "The remaining notes are on the crystal's structure and ground state.", "Nd is calculated as trivalent, with its 4f electrons held in the core, so their moment and levels are left out. Its PAW file is pslibrary's, regenerated with an added f projector that was set by agreement with VASP.", "The gap in r²SCAN is usually too narrow, but the 4f levels that are left out, above all Pr's and Tb's, can really lie inside a wide gap, and make the real one narrower still."], "structure": {"cell": {"a": 6.426, "c": 6.185}, "sites": [["Nd", "3a", 0, 0, 0], ["Al", "3b", 0, 0, 0.5], ["H", "18h", 0.1192, 0.8808, 0.6762]], "relaxed_in": "r²SCAN", "starting_structure": "a calculated one from the Materials Project"}, "values": {"bulk_modulus_GPa": 74.2, "shear_modulus_GPa": 53.8, "young_modulus_GPa": 130, "poisson_ratio": 0.21, "elastically_stable": true, "elastic_constants_GPa": {"C11": 148, "C12": 29.7, "C13": 18.7, "C33": 252, "C44": 35.5, "C14": -2.3}, "density_g_per_cm3": 3.99, "hydrostatic_bulk_modulus_GPa": 72.6, "bulk_modulus_bounds_GPa": [72.6, 75.8], "shear_modulus_bounds_GPa": [49.6, 58.0], "universal_anisotropy_index": 0.89, "bulk_over_shear_modulus": 1.38, "young_moduli_along_x_y_z_GPa": [141, 141, 248], "linear_compressibilities_along_x_y_z_per_TPa": [5.3, 5.3, 3.18], "longitudinal_sound_speed_km_per_s": 6.05, "transverse_sound_speed_km_per_s": 3.67, "mean_sound_speed_km_per_s": 4.06, "debye_temperature_K": 576, "minimum_lattice_thermal_conductivity_W_per_m_K": 1.7}, "ground_state": {"method": "r²SCAN", "program": "our DFT code", "energy_above_hull_meV_per_atom": 0, "magnetic_order_without_4f_moments": "none"}, "run_times": {"this_property": ["Our DFT code, r²SCAN relaxation in a fixed cell for the elastic constants, 4 runs (8 atoms, 7×7×7 k-mesh): from 6 s (3 steps) to 12 s (4 steps) on 16 vCPUs (AMD EPYC), summing to 37 s."]}}